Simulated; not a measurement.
{"formula": "Ni2Pd8Cu", "space_group": "C2/m", "property": "relaxed structure and formation energy", "method": {"name": "r²SCAN", "program": "dft", "known_error": "On magnetic metals in our tests, it missed measured formation enthalpies by 0.08 eV per atom and volumes by 2% on average. Its competing phases and elements may have used any of our builds. Put on one zero, their energies agreed within 0.13 meV per atom in nine of ten, but about one magnetic run in fifty ended in another state."}, "notes": ["A learned potential took the relaxation's first steps, and DFT finished it. No distortion of lower symmetry was looked for, except any that an order of spins or orbitals brings, so the crystal may be unstable against one.", "The hull is built from a list of measured and predicted phases of these elements, in the same method. Most of those were relaxed by a learned potential and then loosely by DFT, which in a few left the potential's cell as it was.", "In our tests the cohesive energies of 22 transition metals missed by 0.4 eV per atom on average, and a compound carries its elements' errors in proportion.", "The states at the Fermi level are averaged over about 0.1 eV.", "A label such as Pd1 counts that element's sites, in the structure's order.", "The formation energy is relative to ferromagnetic fcc Ni, fcc Pd (ferromagnetic in r²SCAN, unlike the real metal; the moments lower that metal by about 10 meV per Pd atom) and fcc Cu.", "Our list of phases has no other structure of this formula, so none was compared.", "r²SCAN can give a metal moments that are too large, or that the real one lacks, and can choose the wrong order."], "structure": {"cell": {"a": 13.719, "b": 3.865, "c": 6.075, "beta": 106.4}, "sites": [["Ni", "4i", 0.2729, 0, 0.3611], ["Pd", "4i", 0.0968, 0, 0.4594], ["Pd", "4i", 0.181, 0, 0.9197], ["Pd", "4i", 0.3575, 0, 0.8016], ["Pd", "4i", 0.4543, 0, 0.2674], ["Cu", "2a", 0, 0, 0]], "relaxed_in": "r²SCAN", "before_relaxation": {"source": "a calculated one from the Alexandria database", "space_group": "C2/m", "cell": {"a": 13.819, "b": 3.899, "c": 6.147, "beta": 106.33}, "sites": [["Ni", "4i", 0.2734, 0, 0.3648], ["Pd", "4i", 0.0971, 0, 0.4582], ["Pd", "4i", 0.1814, 0, 0.9169], ["Pd", "4i", 0.3587, 0, 0.8046], ["Pd", "4i", 0.4539, 0, 0.2683], ["Cu", "2a", 0, 0, 0]]}}, "values": {"formation_energy_eV_per_atom": -0.019, "energy_above_hull_meV_per_atom": 20, "cohesive_energy_eV_per_atom": 4.2, "band_gap_eV": 0.0, "states_at_fermi_level_per_eV_per_atom": 0.72, "unenhanced_sommerfeld_coefficient_mJ_per_K2_per_mol_of_atoms": 1.7, "density_g_per_cm3": 11.09, "volume_Å3_per_atom": 14.05, "magnetic_order": "ferromagnetic", "kind_of_order_is_decided_in_this_method": true, "net_moment_μB_per_formula_unit": 4.49, "dimensions_of_bonding": 3, "is_polar": false, "nearest_neighbours_Å": {"Ni–Pd": 2.6, "Pd–Cu": 2.66, "Pd–Pd": 2.68}, "neighbours": {"Ni": "10 Pd at 2.60 to 2.77 Å and 2 Ni at 2.75 Å [cuboctahedron]", "Pd1": "3 Ni at 2.65 Å, 8 Pd at 2.68 to 2.84 Å and 1 Cu at 2.73 Å [cuboctahedron]", "Pd2": "3 Ni (1 at 2.62 and 2 at 2.77 Å), 1 Cu at 2.66 Å and 8 Pd at 2.69 to 2.72 Å [cuboctahedron]", "Pd3": "3 Ni (1 at 2.60 and 2 at 2.63 Å), 7 Pd at 2.68 to 2.77 Å and 2 Cu at 2.77 Å [cuboctahedron]", "Pd4": "9 Pd at 2.70 to 2.77 Å, 1 Ni at 2.70 Å and 2 Cu at 2.71 Å [cuboctahedron]", "Cu": "12 Pd at 2.66 to 2.77 Å [cuboctahedron]"}, "shortest_distances_of_other_pairs_Å": {"Ni–Cu": 3.77, "Cu–Cu": 3.87}, "lowest_mixture_of_other_formulas": [{"formula": "NiPd3", "space_group": "P4/mmm", "share_of_atoms": 0.727, "formation_energy_eV_per_atom": -0.023, "structure_is_by_analogy": true}, {"formula": "PdCu", "space_group": "Pm-3m", "share_of_atoms": 0.182, "formation_energy_eV_per_atom": -0.124, "structure_is_from": "the Materials Project"}, {"formula": "Pd", "share_of_atoms": 0.091}], "energy_above_that_mixture_meV_per_atom": 20}, "run_times": {"relaxation_and_ground_state": ["The learned potential PET-OMat, first guess at the structure, which DFT may not use (11 atoms): 8 s on 4 vCPUs (Intel Xeon).", "r²SCAN single point, 2 runs (11 atoms): 26 s (336 k-points, light settings) and 30 s (72 k-points, spin-polarised) on 4 vCPUs (AMD EPYC).", "r²SCAN single point, 21 runs (spin-polarised): from 18 s (11 atoms, 336 k-points, light settings) to 3.4 min (44 atoms, 160 k-points) on 16 vCPUs (AMD EPYC), summing to 22 min.", "r²SCAN relaxation, 4 runs (spin-polarised, 4 steps): from 26 s (11 atoms, 240 k-points) to 4.5 min (44 atoms, 160 k-points) on 16 vCPUs (AMD EPYC), summing to 8.0 min.", "r²SCAN single point with band energies (11 atoms, 640 k-points, bands at 404 k-points, spin-polarised): 68 s on 16 vCPUs (AMD EPYC).", "Together these used 8.4 vCPU-hours."]}}